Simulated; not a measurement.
{"formula": "Zr2SeS3", "space_group": "C2/m", "property": "relaxed structure and formation energy", "method": {"name": "r²SCAN+rVV10", "program": "dft", "known_error": "On layered crystals in our tests, it missed measured formation enthalpies by 0.08 eV per atom and volumes by 1.9% on average. Its competing phases and elements may have used any of our builds. Put on one zero, their energies agreed within 0.13 meV per atom in nine of ten, but about one magnetic run in fifty ended in another state."}, "notes": ["A learned potential took the relaxation's first steps, and DFT finished it. No distortion of lower symmetry was looked for, except any that an order of spins or orbitals brings, so the crystal may be unstable against one.", "The hull is built from a list of measured and predicted phases of these elements, in the same method. Most of those were relaxed by a learned potential and then loosely by DFT, which in a few left the potential's cell as it was.", "In our tests the cohesive energies of 22 transition metals missed by 0.4 eV per atom on average, and a compound carries its elements' errors in proportion.", "A label such as Zr1 counts that element's sites, in the structure's order.", "The formation energy is relative to ω-Zr (lower in r²SCAN+rVV10 than its usual form), trigonal Se and orthorhombic S₈.", "Our list of phases has no other structure of this formula, so none was compared."], "caution": "Some of these results are doubtful; see the notes after them.", "values": {"formation_energy_eV_per_atom": -1.729, "energy_above_hull_meV_per_atom": 10, "cohesive_energy_eV_per_atom": 5.71, "band_gap_eV": 0.92, "gap_is_direct": false, "least_direct_gap_eV": 1.06, "density_g_per_cm3": 4.09, "volume_Å3_per_atom": 24.21, "magnetic_order": "none", "dimensions_of_bonding": 2, "is_polar": false, "nearest_neighbours_Å": {"Zr–S": 2.55, "Zr–Se": 2.69}, "neighbours": {"Zr1": "4 S (2 at 2.55, 1 at 2.56 and 1 at 2.59 Å) and 2 Se at 2.69 Å [ZrS₄Se₂ octahedron, angles 87 to 93°]", "Zr2": "5 S (1 at 2.55 and 4 at 2.57 Å) and 1 Se at 2.69 Å [ZrS₅Se octahedron]", "Se": "3 Zr at 2.69 Å", "S1": "3 Zr (1 at 2.56 and 2 at 2.57 Å)", "S2": "3 Zr (2 at 2.55 and 1 at 2.59 Å)", "S3": "3 Zr (1 at 2.55 and 2 at 2.57 Å)"}, "shortest_distances_of_other_pairs_Å": {"Zr–Zr": 3.68}, "lowest_mixture_of_other_formulas": [{"formula": "ZrS2", "space_group": "P-3m1", "share_of_atoms": 0.75, "formation_energy_eV_per_atom": -1.796, "structure_is_from": "the Materials Project"}, {"formula": "ZrSe2", "space_group": "P-3m1", "share_of_atoms": 0.25, "formation_energy_eV_per_atom": -1.57, "structure_is_from": "the Materials Project"}], "energy_above_that_mixture_meV_per_atom": 10}, "structure": {"cell": {"a": 16.075, "b": 3.707, "c": 12.832, "beta": 130.54}, "sites": [["Zr", "4i", 0.2457, 0, 0.1206], ["Zr", "4i", 0.2528, 0, 0.626], ["Se", "4i", 0.1209, 0, 0.6865], ["S", "4i", 0.1314, 0, 0.1949], ["S", "4i", 0.3677, 0, 0.0549], ["S", "4i", 0.3662, 0, 0.5518]], "relaxed_in": "r²SCAN+rVV10", "before_relaxation": {"source": "a calculated one from the Alexandria database", "space_group": "C2/m", "cell": {"a": 17.261, "b": 3.72, "c": 12.875, "beta": 127.34}, "sites": [["Zr", "4i", 0.2493, 0, 0.1237], ["Zr", "4i", 0.2495, 0, 0.6233], ["Se", "4i", 0.1293, 0, 0.6931], ["S", "4i", 0.1465, 0, 0.2071], ["S", "4i", 0.3544, 0, 0.0414], ["S", "4i", 0.3558, 0, 0.5453]]}}, "notes_on_the_results": {"notes": ["Through its 2 Se and 4 S, Zr1 shares edges with 6 Zr. Through its 1 Se and 5 S, Zr2 shares edges with 6 Zr.", "The strongest bonds, judged by their lengths, form layers, and the shortest contact between those is Se–Se at 3.72 Å.", "No moments survive from a start with parallel spins.", "The band gap is indirect, from Γ to the zone-boundary point k = (0.5, 0.5, 0). The least direct gap lies at the zone-boundary point k = (1, 0, −1). Here k is in the reciprocal axes of the conventional cell.", "At its size, the gap in r²SCAN+rVV10 is typically 20 to 40% too narrow, by our tests, and can be under half the real one."]}, "run_times": {"relaxation_and_ground_state": ["The learned potential PET-MAD, first guess at the structure, which DFT may not use (12 atoms): 14 s on 4 vCPUs (AMD EPYC).", "r²SCAN+rVV10 single point (12 atoms, 36 k-points, spin-polarised): 16 s on 4 vCPUs (AMD EPYC).", "r²SCAN+rVV10 relaxation, 3 runs (12 atoms): from 9 s (36 k-points, 7 steps) to 17 s (135 k-points, 2 steps) on 16 vCPUs, summing to 38 s.", "r²SCAN+rVV10 single point with band energies, 2 runs (12 atoms, 80 k-points): 9 s (bands at 69 k-points) and 14 s (bands at 157 k-points) on 16 vCPUs (AMD EPYC).", "Together these used 18 vCPU-minutes."]}}